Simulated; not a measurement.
{"material": "amorphous SiO₂/largely crystalline HfO₂ with an oxide layer of 75% Zr and 25% Y", "family": "dipole layers between amorphous silica and largely crystalline hafnia", "design": {"dopant": "Y", "codopant": "Zr", "share": 75}, "added_cations_1e14_per_cm2": {"Y": 1.81, "Zr": 5.44}, "method": "Learned potentials made this structure. NEP89 quenched the two films, and PET-MAD relaxed them, and then, with every mass set to 25 u, melted the middle of the stack at 5000 K, held it at 3200 K for 4.5 ps, cooled it to 1400 K in 9 ps and then to 100 K, and relaxed it. r²SCAN at 500 eV (PAW, Γ point, dipole correction) then relaxed it for up to 12 steps, towards 0.12 eV/Å. Atoms tagged 0 stayed where the potentials put them, and those tagged 2 moved as one body. The undoped stacks' and crystalline oxides' values were calculated beforehand in the DFT code, with the same PAW files. A threshold shift is the vacuum step of a blank, which is the same stack with a layer of HfO₂, less this stack's.", "check_against_measurements": "This method missed its check: for six elements, differences between mean shifts were 0.32 V off, where 0.25 was allowed and predicting no change gives 0.44. That supports a large change's direction, and not its size. The other quantities are unchecked. Measured with Y alone, in other stacks: −0.14 V for 0.1 nm of its oxide, and −0.22 V for 0.7 nm (Zheng et al., IEEE Transactions on Electron Devices, 2022). No measured shift was compared for Zr.", "limits": "There is no silicon channel, gate metal or fixed charge, and the layer was put at the interface by hand. The potentials have no explicit long-range electrostatics. PET-MAD's energies favour large dipoles more than r²SCAN's do, so it probably exaggerates differences between layers. The slab's free faces can set its gap. The melt's height is fixed by an assumed volume for each oxide, which the added thickness mostly repeats.", "note": "This is one small glass. Its step scatters from glass to glass by 0.6 to 1.2 V, depending on the layer, so only the mean of many is a prediction. A state's shares are as the DFT code divides it among the atoms, and another division would give other shares.", "zero_of_the_shifts": "The blank only adds HfO₂ to HfO₂, which should shift nothing, yet its vacuum step lies 0.26 ± 0.05 V from that of the stack with no layer, for an unknown cause. So the zero of these shifts is unsure by about that much, and those from the blank were mostly more negative than the measured ones. This layer's mean shift is negative from the blank and positive from the stack with no layer, so the calculation doesn't show which way it moves a threshold.", "threshold_shift_of_all_cells_V": {"mean": -0.12, "standard_error": 0.061, "cells": 127, "mean_from_the_stack_with_no_layer": 0.141}, "r2SCAN": {"vacuum_step_hafnia_less_silica_eV": -2.284, "slab_gap_eV": 3.473, "highest_filled_state_shares": {"O": 0.96, "Si": 0.03, "Hf": 0.0, "Y": 0.01, "Zr": 0.0}, "lowest_empty_state_shares": {"O": 0.43, "Si": 0.0, "Hf": 0.46, "Y": 0.0, "Zr": 0.11}, "threshold_shift_V": 0.932, "largest_force_left_eV_per_angstrom": 0.076, "dopants": {"Y": {"effective_coordination_number": 4.92, "oxygen_bond_angstrom": 2.247, "share_of_its_oxygens_on_Si": 0.18, "share_of_its_oxygens_on_Hf": 0.64}, "Zr": {"effective_coordination_number": 4.86, "oxygen_bond_angstrom": 2.062, "share_of_its_oxygens_on_Si": 0.19, "share_of_its_oxygens_on_Hf": 0.65}}, "Si_O_Si_bridges": 44, "oxygens_on_one_Si": 8, "O_O_bonds": 0}, "structure_from_the_learned_potentials": {"cell_angstrom": [10.5, 10.5, 29.0], "elements": "O O O O Si O O Si O Si O Si O O O O O Si Si O O Si Si Si O Si O O O Si O O O Si Si O O O Si O Si O O Si O Si O O Si O O O O O Si O O O O O O Si O Si Si O O O Si O O Si O O Hf O O O O O Hf O Hf Hf O O O Hf Hf O Hf Hf O O Hf Hf O O O O O O O O O Hf O O Hf Hf O O O O O O O Hf O O O Hf Hf Hf O Hf Hf O O O Hf O O O Hf O O O Hf O Hf O Hf O O O O Y O O O Zr O Zr Zr O O O O Y Zr O O O Zr Zr O", "tags": "11101010110011101010101001111111010100000111000000000001100111001111000111221212221211212222211111112212122121221211212111211122221221122111212211111111111111111111111", "positions_angstrom": [[10.254, 4.046, 10.276], [7.66, 8.183, 9.674], [1.748, 6.145, 13.907], [5.884, 2.443, 5.468], [0.313, 2.703, 10.967], [0.564, 1.267, 5.383], [7.231, 1.969, 12.326], [8.22, 1.629, 8.268], [9.072, 6.13, 9.302], [3.109, 6.002, 10.076], [4.979, 0.571, 7.234], [3.121, 4.092, 7.651], [7.818, 10.264, 11.195], [0.52, 9.047, 9.864], [0.57, 10.311, 12.296], [8.508, 2.124, 5.229], [9.355, 8.305, 11.736], [9.2, 8.319, 5.846], [1.636, 8.322, 8.951], [8.0, 7.351, 5.24], [5.812, 0.868, 9.952], [5.835, 0.018, 8.487], [7.816, 8.664, 11.212], [1.862, 1.843, 8.746], [3.276, 1.653, 5.6], [4.336, 8.048, 8.904], [8.193, 1.981, 9.84], [3.353, 4.767, 9.103], [0.13, 6.054, 11.738], [1.548, 6.441, 12.355], [9.802, 2.188, 12.068], [1.812, 6.794, 9.481], [7.012, 6.582, 7.517], [9.46, 5.394, 10.726], [3.934, 6.487, 6.138], [3.08, 9.032, 9.195], [9.583, 1.3, 7.465], [5.411, 6.386, 5.444], [4.66, 1.943, 6.418], [0.157, 7.94, 5.196], [6.974, 6.236, 5.915], [8.961, 0.693, 14.056], [3.188, 1.934, 9.679], [8.684, 2.035, 13.21], [1.915, 0.639, 7.654], [9.534, 1.0, 5.862], [1.792, 3.168, 7.783], [2.84, 7.321, 5.279], [8.152, 7.243, 8.477], [7.395, 0.229, 8.08], [2.162, 9.77, 5.393], [4.149, 7.168, 7.58], [7.429, 4.682, 5.597], [3.195, 5.057, 6.363], [1.643, 8.293, 5.776], [3.304, 0.576, 11.895], [4.421, 6.969, 10.097], [9.048, 9.944, 5.594], [7.467, 2.858, 7.51], [6.885, 7.981, 12.289], [4.36, 2.916, 12.093], [7.177, 1.189, 10.86], [4.41, 3.12, 7.507], [1.981, 0.748, 6.008], [3.203, 2.09, 11.3], [0.589, 1.684, 9.72], [5.585, 8.978, 8.678], [1.786, 2.841, 11.679], [7.337, 3.072, 5.902], [9.196, 7.953, 7.448], [1.437, 8.235, 7.373], [0.302, 8.972, 11.478], [7.367, 3.793, 20.036], [0.271, 8.447, 20.134], [2.117, 0.437, 23.376], [0.365, 6.835, 23.8], [6.924, 5.588, 14.97], [2.121, 9.683, 21.792], [7.328, 8.895, 19.964], [5.618, 9.691, 21.788], [9.116, 0.438, 23.374], [5.618, 7.164, 21.989], [9.169, 9.66, 19.447], [5.617, 0.44, 23.372], [1.318, 10.155, 15.378], [8.598, 1.083, 18.791], [5.617, 1.914, 21.982], [10.379, 2.019, 18.626], [7.369, 8.277, 22.272], [7.368, 4.395, 23.745], [5.617, 5.69, 23.377], [0.369, 3.023, 22.274], [3.869, 4.394, 23.748], [2.03, 2.55, 18.099], [9.744, 3.837, 15.949], [7.034, 1.599, 17.164], [0.567, 5.756, 19.795], [5.344, 3.131, 17.98], [2.115, 8.356, 18.0], [3.644, 0.254, 19.797], [0.368, 4.393, 23.745], [9.118, 7.159, 21.979], [9.122, 8.178, 14.763], [7.371, 6.837, 23.799], [7.601, 0.007, 16.329], [7.368, 3.027, 22.271], [2.118, 7.156, 21.986], [3.417, 7.015, 16.192], [3.866, 8.275, 22.276], [2.036, 9.452, 19.709], [7.368, 9.645, 23.747], [0.366, 9.643, 23.742], [2.293, 5.467, 17.799], [2.118, 1.906, 21.984], [0.631, 0.336, 19.373], [3.859, 8.243, 20.096], [3.866, 6.836, 23.804], [9.179, 4.847, 19.71], [9.119, 1.909, 21.984], [3.662, 9.15, 14.341], [3.87, 3.115, 20.114], [2.03, 4.461, 19.594], [3.867, 3.026, 22.274], [3.826, 6.886, 18.278], [5.903, 2.351, 15.44], [5.447, 9.525, 19.526], [2.117, 5.686, 23.377], [5.617, 4.442, 21.79], [3.867, 1.586, 23.8], [3.869, 9.644, 23.749], [4.504, 2.7, 14.06], [7.367, 1.588, 23.797], [9.115, 9.687, 21.789], [3.366, 0.59, 16.94], [5.485, 4.411, 19.586], [9.119, 4.436, 21.788], [0.368, 1.584, 23.803], [0.392, 3.174, 20.218], [3.931, 1.745, 18.544], [4.82, 8.688, 17.749], [9.117, 5.689, 23.371], [2.939, 1.543, 14.352], [0.369, 8.272, 22.271], [2.12, 4.435, 21.792], [9.658, 9.062, 17.634], [1.296, 3.493, 15.456], [4.077, 4.296, 15.167], [8.1, 6.674, 13.435], [1.576, 8.103, 12.177], [7.792, 3.49, 16.793], [8.689, 6.424, 18.8], [9.346, 9.871, 15.522], [5.806, 0.721, 18.533], [2.311, 10.197, 13.308], [3.314, 9.074, 16.221], [8.243, 5.326, 11.736], [9.92, 3.932, 18.052], [2.767, 5.672, 11.61], [10.263, 1.73, 16.577], [0.071, 7.023, 17.923], [2.188, 5.373, 15.632], [3.779, 5.602, 19.87], [5.525, 5.713, 17.946], [0.089, 5.691, 16.077], [1.764, 1.595, 16.054], [6.062, 4.515, 16.222], [8.886, 3.308, 14.225]]}, "structure_after_r2SCAN": {"cell_angstrom": [10.5, 10.5, 29.0], "elements": "O O O O Si O O Si O Si O Si O O O O O Si Si O O Si Si Si O Si O O O Si O O O Si Si O O O Si O Si O O Si O Si O O Si O O O O O Si O O O O O O Si O Si Si O O O Si O O Si O O Hf O O O O O Hf O Hf Hf O O O Hf Hf O Hf Hf O O Hf Hf O O O O O O O O O Hf O O Hf Hf O O O O O O O Hf O O O Hf Hf Hf O Hf Hf O O O Hf O O O Hf O O O Hf O Hf O Hf O O O O Y O O O Zr O Zr Zr O O O O Y Zr O O O Zr Zr O", "tags": "11101010110011101010101001111111010100000111000000000001100111001111000111221212221211212222211111112212122121221211212111211122221221122111212211111111111111111111111", "positions_angstrom": [[10.031, 3.921, 10.289], [7.643, 8.159, 9.669], [1.246, 5.874, 13.786], [5.884, 2.443, 5.468], [0.152, 2.612, 10.975], [0.564, 1.267, 5.383], [7.045, 1.905, 12.225], [8.22, 1.629, 8.268], [8.963, 6.046, 9.26], [3.129, 5.965, 10.092], [4.979, 0.571, 7.234], [3.121, 4.092, 7.651], [7.688, 10.198, 11.186], [0.426, 8.873, 9.823], [0.447, 10.283, 12.089], [8.508, 2.124, 5.229], [9.22, 8.258, 11.785], [9.2, 8.319, 5.846], [1.625, 8.253, 8.942], [8.0, 7.351, 5.24], [5.732, 0.874, 9.911], [5.835, 0.018, 8.487], [7.704, 8.598, 11.222], [1.862, 1.843, 8.746], [3.276, 1.653, 5.6], [4.324, 8.031, 8.918], [8.171, 1.916, 9.85], [3.371, 4.709, 9.139], [0.131, 6.091, 11.368], [1.392, 6.37, 12.276], [9.687, 2.124, 12.156], [1.861, 6.725, 9.414], [7.012, 6.582, 7.517], [9.349, 5.344, 10.68], [3.934, 6.487, 6.138], [3.046, 8.989, 9.248], [9.583, 1.3, 7.465], [5.411, 6.386, 5.444], [4.66, 1.943, 6.418], [0.157, 7.94, 5.196], [6.974, 6.236, 5.915], [8.662, 0.532, 13.97], [3.147, 1.899, 9.74], [8.425, 1.901, 13.143], [1.915, 0.639, 7.654], [9.534, 1.0, 5.862], [1.792, 3.168, 7.783], [2.84, 7.321, 5.279], [8.152, 7.243, 8.477], [7.395, 0.229, 8.08], [2.162, 9.77, 5.393], [4.149, 7.168, 7.58], [7.429, 4.682, 5.597], [3.195, 5.057, 6.363], [1.643, 8.293, 5.776], [3.251, 0.705, 12.13], [4.436, 6.937, 10.101], [9.048, 9.944, 5.594], [7.467, 2.858, 7.51], [6.675, 7.909, 12.203], [4.146, 3.049, 12.164], [7.09, 1.124, 10.799], [4.41, 3.12, 7.507], [1.981, 0.748, 6.008], [3.079, 2.144, 11.334], [0.564, 1.656, 9.71], [5.557, 8.987, 8.708], [1.625, 2.827, 11.692], [7.337, 3.072, 5.902], [9.196, 7.953, 7.448], [1.437, 8.235, 7.373], [0.158, 8.858, 11.419], [6.496, 3.452, 19.991], [-0.602, 8.107, 20.078], [1.228, 0.069, 23.328], [-0.524, 6.468, 23.752], [6.28, 5.351, 14.996], [1.232, 9.316, 21.744], [6.474, 8.569, 19.919], [4.729, 9.323, 21.74], [8.227, 0.071, 23.326], [4.729, 6.796, 21.941], [8.316, 9.355, 19.414], [4.728, 0.073, 23.325], [0.729, 9.853, 15.33], [7.775, 0.793, 18.738], [4.728, 1.546, 21.935], [9.59, 1.67, 18.575], [6.48, 7.91, 22.224], [6.479, 4.028, 23.697], [4.728, 5.323, 23.329], [-0.52, 2.656, 22.226], [2.98, 4.027, 23.701], [1.231, 2.203, 18.086], [9.03, 3.635, 15.952], [6.271, 1.352, 17.158], [-0.31, 5.425, 19.788], [4.545, 2.823, 17.947], [1.261, 8.042, 17.978], [2.805, -0.087, 19.751], [-0.522, 4.026, 23.698], [8.229, 6.791, 21.932], [8.486, 7.996, 14.763], [6.482, 6.47, 23.751], [6.918, -0.102, 16.151], [6.479, 2.66, 22.224], [1.228, 6.789, 21.938], [2.603, 6.749, 16.162], [2.977, 7.908, 22.228], [1.179, 9.122, 19.676], [6.479, 9.278, 23.699], [-0.523, 9.275, 23.695], [1.425, 5.176, 17.755], [1.229, 1.539, 21.937], [-0.227, 0.009, 19.395], [2.987, 7.898, 20.062], [2.976, 6.469, 23.756], [8.322, 4.488, 19.644], [8.23, 1.542, 21.937], [3.212, 9.022, 14.416], [3.019, 2.779, 20.078], [1.141, 4.133, 19.525], [2.978, 2.659, 22.226], [2.959, 6.574, 18.258], [5.216, 2.172, 15.412], [4.593, 9.199, 19.481], [1.228, 5.319, 23.33], [4.728, 4.074, 21.742], [2.978, 1.219, 23.752], [2.98, 9.277, 23.701], [3.854, 2.531, 14.055], [6.477, 1.22, 23.75], [8.226, 9.319, 21.741], [2.617, 0.311, 16.91], [4.611, 4.092, 19.553], [8.229, 4.068, 21.74], [-0.522, 1.217, 23.756], [-0.48, 2.821, 20.185], [3.151, 1.418, 18.527], [3.987, 8.36, 17.743], [8.228, 5.322, 23.324], [2.248, 1.42, 14.403], [-0.521, 7.905, 22.223], [1.231, 4.068, 21.745], [8.821, 8.778, 17.614], [0.55, 3.243, 15.518], [3.37, 4.084, 15.201], [7.535, 6.468, 13.48], [1.41, 8.05, 12.238], [7.064, 3.242, 16.825], [7.829, 6.038, 18.694], [8.694, 9.709, 15.489], [5.008, 0.375, 18.474], [2.03, 10.139, 13.268], [2.523, 8.805, 16.184], [8.218, 5.326, 11.8], [9.242, 3.633, 18.027], [2.734, 5.714, 11.641], [9.527, 1.366, 16.551], [-0.771, 6.724, 17.892], [1.45, 5.12, 15.567], [2.887, 5.262, 19.83], [4.686, 5.426, 17.952], [-0.679, 5.482, 15.964], [1.026, 1.318, 16.035], [5.352, 4.304, 16.231], [8.354, 3.146, 14.185]]}, "run_times": ["melt and quench of 2 cells with the learned potential PET-MAD, 64 runs (167 atoms): 2,131 to 6,857 s each on 4 vCPUs (AMD EPYC, Intel Xeon).", "r²SCAN relaxation, 127 runs (167 atoms): 118 to 1,053 s each on 16 vCPUs (AMD EPYC, Intel Xeon).", "HSE06 single point, 4 runs (167 atoms): 379 to 1,100 s each on 16 vCPUs (AMD EPYC)."]}